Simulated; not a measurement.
{"film": "amorphous In–Ga–Zn oxide (In:Ga:Zn = 2:2:1)", "defect": "one added H", "method": "Plane-wave PAW DFT in VASP 6.6.1, with the potentials In_d, Ga_d_GW, Zn, O and H, at 450 eV, in a periodic amorphous cell of about 72 metal atoms, made self-consistent at the one k-point (¼, ¼, ¼). Each run begins with a rough one in PBEsol, which in a charged cell gives a BRMIX warning, as it starts from neutral atoms. Every run is a single point at a structure that r²SCAN relaxed in our DFT code, in a cell that a learned potential had quenched. A defect's structure is a minimum from a search about one site. It needn't be the lowest there, nor its charge the stable one. The cell has one defect for about 100 O, and a uniform background cancels any charge. Its O are matched to the perfect film's by the least movement, which also names any vacant site, and a distance from the defect is from the nearest of that site and its H. r²SCAN and LAK are meta-GGAs, and HSE06 is a screened hybrid. A quadrupole coupling, as NMR sees it, is C_Q = eQV_zz/h, where V_zz is the largest principal value in size of the electric field gradient at the nucleus, with the atoms at rest and no spin. η is that tensor's asymmetry, from 0 to 1, and near 1 the sign of C_Q means little. Q is 2.85783 for ²H, −25.58 for ¹⁷O, 772 for ¹¹⁵In, 107 for ⁷¹Ga and 122 for ⁶⁷Zn, in mb (Pyykkö, Mol. Phys. 116, 1328, 2018), the last good to 8%. The cores are frozen, so their polarisation is left out. The atoms described are any H, any hydroxyl's O, the nearest metal to any H on metal and, where electrons are trapped, the nearby metal or pair of metals whose spheres gain most s electrons in r²SCAN. Beside an H, those must also match the metals that hold the electrons in our DFT code. If that leaves no O or no metal, the most changed one is added, which is that within 4 Å whose 1s level the defect moves most, up or down. In, Ga and Zn count as bonded to O within 2.65, 2.35 and 2.5 Å, and to H within 2.45, 2.2 and 2.25, and H to O within 1.3.", "film's_making": "The film is modelled by 8 cubic, periodic and stoichiometric cells of 168 atoms, with no surface and no hydrogen of their own. A learned potential cooled each from a melt, at 10 K/ps from 1,900 to 700 K, at no pressure. r²SCAN relaxed the cells to zero pressure, though a cube keeps a shear stress of about 1 GPa, and aged them: it put a vacancy (neutral, and +2) or a proton at each O, or a hydride beside each metal atom, relaxed, undid that and relaxed again, and kept any form that was over 0.04 eV lower with no O–O or metal–metal bond. A wider search can still find lower ones. A sputtered or ALD film isn't made so, and its structure may differ.", "known_errors": "Against PySCF's r²SCAN with all electrons in 11 small molecules, the gradients at In, Ga and Zn were on average 10 to 12% too small with the usual potentials, and 2 to 4% with semicore ones, which free the next s and p shells. With either they were about 4% too small at O, and 3% too large at H. In four cells of amorphous InGaZnO₄, semicore potentials raised In's by 10%, Ga's by 9% and Zn's by 4%. No value here is corrected for that. In five defects' cells with the usual potentials, a cutoff of 600 eV or four k-points moved an element's in r²SCAN by under 1% on average. No larger cell was tried, and no second code has repeated a film.", "lab_check": "Against seven measured couplings of Zn, Ga and O in crystalline oxides and hydroxides, r²SCAN's median miss was 20%, which misses our bar of 15%, LAK's 20% and HSE06's 18%. r²SCAN's were 20 to 26% too small at three Ga, 43% at the one Zn, and up to 17% too large at three O. With semicore potentials, which we tried afterwards, its median miss was 18%. We found none at In or H, or in a film.", "series": "Quadrupole couplings: added H atoms in amorphous In–Ga–Zn oxide (In:Ga:Zn = 2:2:1)", "cell": {"name": "cell 1, site 90", "atoms_with_no_defect": "In28 Ga28 Zn14 O98", "side_Å": 12.92, "film's_density_g/cm³": 5.88}, "charge": "−1", "hydrogen_is": "a hydroxyl", "atoms_within_4_Å_of_the_defect_or_described_below,_by_their_numbers_in_this_cell,_xyz_in_Å": "H 168: 0.00 0.00 0.00; O 133: -0.39 0.38 0.80; O 125: 1.34 -0.68 -1.46; Ga 40: -0.09 2.29 1.38; O 157: 1.30 2.34 -0.15; Zn 60: 1.60 1.20 -1.81; O 160: 2.34 -0.51 1.47; In 25: -2.24 -0.30 1.80; In 1: 0.70 -0.63 2.76; O 119: -3.06 -0.03 -0.24; O 165: -0.88 -2.00 2.16; In 11: 2.47 -1.85 -0.09; Ga 30: 0.39 -1.31 -2.88; Zn 59: -2.59 1.88 -0.14; O 141: -1.29 -0.53 -2.91; O 74: 1.00 1.58 2.76; Ga 38: -2.68 -0.94 -1.78; O 90: 0.81 -3.29 -0.14; O 164: -1.92 2.18 1.86; In 12: 2.82 1.57 1.51; O 109: 0.13 1.92 -3.11; In 8: -1.17 3.03 -1.88; O 130: -1.12 0.17 3.62; O 117: -2.36 -2.74 -1.28", "about_this_form": ["Its H is bonded as at charge +1, and metals nearby trap the two further electrons. Except in Ga-rich films with no In, such forms nearly always lie over their site's form at +1 in HSE06, even with the Fermi level at the conduction edge."], "nuclei": [{"nucleus": "²H of atom 168", "is": "a hydroxyl's H", "neighbours_(and_how_many_O_each_metal_has)": "nearest O at 0.971 and 2.10 Å; its O has Ga at 2.01 Å (5 O), In at 2.21 Å (7 O), In at 2.46 Å (6 O)", "C_Q_MHz": {"r²SCAN": 0.277, "LAK": 0.277, "HSE06": 0.278}, "η": {"r²SCAN": 0.04, "LAK": 0.04, "HSE06": 0.04}}, {"nucleus": "¹⁷O of atom 133", "is": "a hydroxyl's O", "neighbours_(and_how_many_O_each_metal_has)": "Ga at 2.01 Å (5 O), In at 2.21 Å (7 O), In at 2.46 Å (6 O); H at 0.971 Å", "from_the_defect_Å": 0.97, "in_the_perfect_film": "Zn at 1.90 Å (4 O), Ga at 1.98 Å (5 O), Zn at 2.08 Å (4 O), In at 2.26 Å (5 O)", "moved_from_there_Å": 2.39, "in_the_perfect_film_in_r²SCAN": {"C_Q_MHz": -2.27, "η": 0.97}, "C_Q_MHz": {"r²SCAN": -6.84, "LAK": -7.08, "HSE06": -6.85}, "η": {"r²SCAN": 0.54, "LAK": 0.5, "HSE06": 0.55}}, {"nucleus": "¹¹⁵In of atom 8", "is": "a metal with a share of the trapped electrons", "neighbours": "O at 2.11, 2.14 and 2.15 Å; nearest metal Zn at 2.52 Å", "from_the_defect_Å": 3.75, "in_the_perfect_film": "O at 2.03, 2.07, 2.07, 2.14 and 2.26 Å; nearest metal Zn at 3.07 Å", "moved_from_there_Å": 0.82, "s_electrons_gained_in_r²SCAN": 0.2, "in_the_perfect_film_in_r²SCAN": {"C_Q_MHz": -163, "η": 0.32}, "C_Q_MHz": {"r²SCAN": 303, "LAK": 308, "HSE06": 319}, "η": {"r²SCAN": 0.45, "LAK": 0.53, "HSE06": 0.49}}], "other_atoms_within_4_Å": {"columns": "the atom (and its neighbours), its distance from the defect in Å, C_Q in MHz in the perfect film in r²SCAN, the same here in r²SCAN, LAK and HSE06, and η here in r²SCAN", "rows": ["O 125 (InGaZn) 2.09 6.14 4.83 4.40 5.04 0.29", "Ga 40 (5 O) 2.67 12.2 14.2 14.3 14.8 0.60", "O 157 (InGa2Zn) 2.68 -3.32 2.35 2.27 2.43 0.59", "Zn 60 (4 O) 2.70 26.2 15.8 16.2 16.1 0.37", "O 160 (In3) 2.81 5.08 5.43 4.99 5.72 0.46", "In 25 (7 O, was 6 O) 2.89 196 -138 -138 -147 0.26", "In 1 (6 O, was 5 O) 2.92 -215 -233 -231 -246 0.60", "O 119 (InGaZn) 3.07 -4.64 -4.31 -4.09 -4.53 0.78", "O 165 (In3) 3.07 5.21 3.91 3.55 4.18 0.15", "In 11 (5 O) 3.08 161 147 143 155 0.54", "Ga 30 (4 O) 3.18 -16.2 -12.1 -12.2 -12.7 0.49", "Zn 59 (3 O, was 4 O) 3.20 37.9 18.7 19.4 19.7 0.43", "O 141 (InGa2) 3.23 5.00 5.39 5.11 5.57 0.38", "O 74 (In3Ga) 3.33 -3.24 3.80 3.64 3.88 0.75", "Ga 38 (4 O) 3.35 -11.8 -13.7 -13.9 -14.5 0.47", "O 90 (In2Ga) 3.39 6.09 5.94 5.55 6.20 0.21", "O 164 (InGa2Zn) 3.46 4.58 4.71 4.48 4.86 0.82", "In 12 (6 O) 3.56 137 204 203 215 0.68", "O 109 (In3Zn) 3.65 -1.42 1.34 1.31 1.32 0.80", "O 130 (In3Ga) 3.80 2.89 2.55 2.43 2.71 0.36", "O 117 (In2Ga) 3.84 4.98 5.08 4.69 5.32 0.53"]}, "run_times": ["r²SCAN ground state, with core levels and field gradients, in VASP, 2 runs (168 to 169 atoms): 822 to 976 s each on 16 vCPUs (AMD EPYC, Intel Xeon).", "LAK ground state, with core levels and field gradients, in VASP (169 atoms): 879 s on 16 vCPUs (AMD EPYC).", "HSE06 ground state, with core levels and field gradients, in VASP (169 atoms): 3,935 s on 16 vCPUs (AMD EPYC)."]}